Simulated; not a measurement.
{"formula": "PtAu8Zn2", "space_group": "C2/m", "property": "Mössbauer parameters", "of": {"nucleus": "197Au"}, "method": {"name": "r²SCAN", "program": "dft", "known_error": "Those of linear gold(I) were 11 to 38% too small, and those of square-planar gold(III) up to 1.9 mm/s off, most of all where the measured one is near zero."}, "notes": ["Spin–orbit coupling is left out, which can move the gradients at and beside Pt and Au. In our tests it moved some heavy elements' by next to nothing, and Bi's in Bi₂Se₃ by over half.", "Where the asymmetry is near 1, the signs and Vzz's axis say little."], "caution": "Some of these results are doubtful; see the notes after them.", "values": {"sites": {"Au1": {"isomer_shift_mm_per_s": null, "quadrupole_splitting_mm_per_s": 1.13, "Vzz_1e21_V_per_m2": 9.55, "asymmetry": 0.86, "Vzz_axis": "at 57° to its shortest bond (to Zn)"}, "Au2": {"isomer_shift_mm_per_s": null, "quadrupole_splitting_mm_per_s": -0.7, "Vzz_1e21_V_per_m2": -6.56, "asymmetry": 0.06, "Vzz_axis": "at 74° to its shortest bond (to Zn)"}, "Au3": {"isomer_shift_mm_per_s": null, "quadrupole_splitting_mm_per_s": 0.7, "Vzz_1e21_V_per_m2": 6.55, "asymmetry": 0.26, "Vzz_axis": "at 56° to its shortest bond (to Zn)"}, "Au4": {"isomer_shift_mm_per_s": null, "quadrupole_splitting_mm_per_s": 0.63, "Vzz_1e21_V_per_m2": 5.19, "asymmetry": 0.94, "Vzz_axis": "at 24° to its shortest bond (to Zn)"}}}, "structure": {"cell": {"a": 14.447, "b": 4.072, "c": 6.522, "beta": 107.37}, "sites": [["Pt", "2a", 0, 0, 0], ["Au", "4i", 0.1, 0, 0.4607], ["Au", "4i", 0.1793, 0, 0.916], ["Au", "4i", 0.3531, 0, 0.7911], ["Au", "4i", 0.4563, 0, 0.2688], ["Zn", "4i", 0.2771, 0, 0.3479]], "relaxed_in": "r²SCAN", "starting_structure": "a calculated one from the Alexandria database"}, "ground_state": {"method": "r²SCAN", "program": "dft", "energy_above_hull_meV_per_atom": 80, "magnetic_order": "none"}, "notes_on_the_results": {"notes": ["The parameters are for atoms at rest. Velocities are for the γ ray of 77.3 keV. The splitting has the sign of eQVzz, for the ground level's tabulated quadrupole moment Q of +547 mb (Stone, IAEA, INDC(NDS)-0833, 2021). A site's number counts its element's sites in the structure's order.", "At Au1 the isomer shift comes out as +0.12 mm/s.", "At Au1, a coarser mesh of k-points changes the quadrupole splitting by 0.05 mm/s.", "At Au2 the isomer shift comes out as +0.10 mm/s.", "At Au3 the isomer shift comes out as +0.17 mm/s.", "At Au3, a coarser mesh of k-points changes the quadrupole splitting by 0.04 mm/s.", "At Au4 the isomer shift comes out as −0.43 mm/s.", "By Löwdin's projections in the DFT code, Au1's d orbitals hold 9.77 electrons, and dxy + dx²−y² − (dxz + dyz)/2 − dz² is −0.01, with z along the axis of Vzz; Au2's d orbitals hold 9.76 electrons, and dxy + dx²−y² − (dxz + dyz)/2 − dz² is +0.01, with z along the axis of Vzz; Au3's d orbitals hold 9.77 electrons, and dxy + dx²−y² − (dxz + dyz)/2 − dz² is −0.01, with z along the axis of Vzz. These counts move charge from anions to cations, so they compare only between sites with like neighbours, and to about 0.03 electron. A positive imbalance makes Vzz more positive, but uneven p orbitals, which aren't counted, often outweigh it.", "The isomer shift is against a source in Pt, from the density at the nucleus by a straight line that is fitted to the measured shifts of 12 sites. It misses those by nearly a fifth of their range, so the shift isn't given as a value."]}, "run_times": {"this_property": ["r²SCAN single point with electric field gradients (11 atoms, 1,152 k-points): 47 s on 16 vCPUs (Intel Xeon).", "r²SCAN single point with electric field gradients on a coarser k-mesh as a check (11 atoms, 540 k-points): 82 s on 4 vCPUs (Intel Xeon).", "r²SCAN single point (11 atoms, 540 k-points): 48 s on 16 vCPUs (Intel Xeon).", "Together these used 31 vCPU-minutes."]}}